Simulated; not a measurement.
{"formula": "Ca2PdGa", "space_group": "R3m", "property": "vacancy", "of": {"defect": "Ga vacancy", "charge": 0}, "method": {"name": "r²SCAN+rVV10 supercell, relaxed in a fixed cell", "program": "dft", "known_error": "In 25 pure metals the vacancy's energy was 0.3 eV from the measured one on average and up to 1.1 eV off; no alloy or metallic compound was checked, and of magnetic compounds only two oxides, whose O vacancies were 0.3 and 0.9 eV too high."}, "notes": ["It is in a supercell of 48 atoms that repeats every 11.4 Å.", "In the compound the chemical potential of Ga is at most its element's, and wherever it is lower, the vacancy costs less by as much."], "caution": "Some of these results are doubtful; see the notes after them.", "values": {"formation_energy_with_its_atom_put_in_its_element_eV": 1.42, "the_same_with_no_atom_moved_eV": 1.55, "element_as": "α-Ga (space group Cmce)", "change_of_net_moment_muB": null}, "structure": {"cell": {"a": 4.337, "c": 21.114}, "sites": [["Ca", "3a", 0, 0, 0], ["Ca", "3a", 0, 0, 0.174], ["Pd", "3a", 0, 0, 0.4195], ["Ga", "3a", 0, 0, 0.7541]], "relaxed_in": "r²SCAN+rVV10", "starting_structure": "a calculated one from the Alexandria database"}, "ground_state": {"method": "r²SCAN+rVV10", "program": "dft", "energy_above_hull_meV_per_atom": 103, "magnetic_order": "none"}, "notes_on_the_results": {"notes": ["Relaxing moves the nearest atoms: 3 Pd by 0.01 Å outwards.", "A learned potential (PET-OMat) gave DFT its first guess, and found no other low minimum by pushing the atoms around this vacancy.", "It came out with a moment of 0.5 μB, which isn't settled, since r²SCAN gives false moments to some non-magnetic metals."]}, "run_times": {"this_property": ["The learned potential PET-OMat, relaxations of a supercell with a vacancy (47 atoms, 1 defect position): 31 s on 16 vCPUs (Intel Xeon).", "r²SCAN+rVV10 relaxation in a fixed cell, 3 runs (16 k-points): from 81 s (47 atoms, 8 steps) to 5.2 min (47 atoms, spin-polarised, 4 steps) on 16 vCPUs, summing to 10 min.", "r²SCAN+rVV10 single point, 5 runs: from 1.8 min (47 atoms, 16 k-points, spin-polarised) to 31 min (47 atoms, 100 k-points, spin-polarised) on 16 vCPUs, summing to 44 min.", "r²SCAN+rVV10 single point, 2 runs (4 atoms): 13 s (192 k-points) and 54 s (1,200 k-points) on 4 vCPUs (Intel Xeon).", "Together these used 15 vCPU-hours.", "Its runs, timed or not, include those on the perfect crystal, but not any shared ones behind its element's energy."]}}